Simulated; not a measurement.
{"fragment": "SiH2I2", "formula": "SiH2I2", "covered_by": "Si*, 3 in the cell, or 2.6 a nm²", "face": "NiSi(111)", "about": "Part of a network of reactions for the thermal atomic layer deposition of NiSi on itself. The slab was cut from the crystal at rev-vdW-DF2's lattice (a = 5.156, b = 3.364, c = 5.600 Å), and is 8.2 Å thick, with its lowest 57% of atoms held and Ni and Si outermost. In rev-vdW-DF2 it had the lowest surface energy, by only 1 to 3%, of 39 endings of 9 low-index faces that aren't polar, each in its smallest cell, at chemical potentials midway between those of the film's equilibria with its two neighbouring solids. In rev-vdW-DF2's tests of this slab with Cl, CO and an adatom, a finer k-mesh than the energies' moved an energy of adsorption by up to 0.01 eV (0.8%), a wider cell (where the site was the same) by 0.009 eV (0.7%), and more held layers by 0.03 eV (2.3%), where the percentages are of those energies' mean size.", "method": "Plane-wave PAW DFT in our DFT code. rev-vdW-DF2 made the structures and vibrations, from starts that learned potentials proposed, and r²SCAN+rVV10, optB88-vdW and RPBE are single points on those structures. optB88-vdW is close kin to rev-vdW-DF2, so their agreement shows little. RPBE has no dispersion, so it binds large fragments too weakly, to the slab and to each other. A star marks what is adsorbed. Energies are electronic, with no zero-point energy unless they say so. PET-MAD ran with D3 dispersion. The slab is Ni42Si48, with its lowest 51 atoms held, in a cell of 1.16 nm² by 27.5 Å, with a dipole correction. Its k-mesh is 2×2 shifted for structures and 3×3 shifted for energies, which are extrapolated from a Gaussian smearing of 0.2 eV. Each energy had a search for lower electronic states. rev-vdW-DF2's also tested for a magnet, and the other methods have spin only where it found one. In a bond or a structure the slab's atoms are marked (s) and the layer's (l), and z is from the slab's highest atom under the layer alone. Atoms count as bonded within 1.22 times the sum of their covalent radii plus 0.1 Å, and hollows of different stacking aren't told apart. Wavenumbers are with the slab held still, so by the reduced mass the stretch of a bond to one of its atoms is too low, by up to about half where that atom is much the lighter. The layer is held still too, so the stretch of a heavy atom's bond to one of its light atoms can be several times too low. The layer serves as the surface. Its atoms stay near their places in the lowest arrangement found in which all touch the slab, and none of the slab's moves by over about 1.8 Å. Each energy is taken against that layer alone. Whatever the equation names is added to the whole layer. Whether such a layer would form, or last at a process's temperature, isn't tested here.", "the_layer_alone_in_rev-vdW-DF2": {"copies_by_their_bonds": {"Si to 2 Ni and 3 Si": 3}}, "known_errors": ["Against 9 binding energies of H, O and small molecules on Ru, Rh and Ir, derived from measurements, the mean absolute error was 0.33 eV (29% of the mean size) in rev-vdW-DF2, 0.49 (43%) in r²SCAN+rVV10, 0.33 (29%) in optB88-vdW and 0.29 (25%) in RPBE. In rev-vdW-DF2, all of them were too strong. RPBE's error is mostly that of NH₃ and two alkanes, which it binds too weakly or not at all. In rev-vdW-DF2, 7 differences between them of over 0.2 eV (0.61 on average) were 25% off, and 100% had the right sign. So rev-vdW-DF2 missed our pass mark (0.2 eV and 25%, with differences under 50% off and 85% right in sign). Trends between faces are barely tested. No measured case had a halogen, a precursor or a large ligand, or was on Mo or a compound.", "That check is of clean faces. Among spectators only two values were checked, water's binding among O on Ru and CO's barrier to burning among O on Rh (with 0.44 of a layer, against the measured 0.5), and the mean absolute error was 0.18 eV (20% of the mean size) in rev-vdW-DF2, 0.33 (37%) in r²SCAN+rVV10, 0.18 (21%) in optB88-vdW and 0.27 (30%) in RPBE. These are too few for a pass.", "A lower arrangement may exist. A fragment that is no step's reactant has seldom had such a start.", "Of 161 random states and tops on covered faces, a search twice as long from another seed found one lower by over 0.1 eV for 29 (18%), by 1.12 eV at most, and only a higher one for 25. It found one for 1 of the 2 that had none.", "In 14 random cases with no spin in the narrower cells, VASP's r²SCAN+rVV10 gave the saddles' heights over their two ends within 0.008 eV of this program's on average (1.0% of their mean size), and 0.04 eV at worst."], "search": "The learned potential PET-MAD relaxed 112 starts, and then 64 changes to the lowest. The starts brought the free molecule down onto the layer, so a lower form may lie behind a barrier. Another learned potential relaxed the lowest again, with more starts. DFT relaxed 5 of the proposed structures.", "reaction": "SiH2I2(g) → SiH2I2*", "its_energy_eV": {"covered": {"rev-vdW-DF2": -0.61, "r²SCAN+rVV10": -0.61, "optB88-vdW": -0.72, "RPBE": 0.28, "range": "1.00 eV, 180% of their mean size (0.11 eV without RPBE)", "signs": "differ, but only by RPBE's"}, "clean": {"rev-vdW-DF2": -0.68, "r²SCAN+rVV10": -0.73, "optB88-vdW": -0.75, "RPBE": 0.23}}, "rise_from_the_clean_face_eV": {"rev-vdW-DF2": 0.07, "r²SCAN+rVV10": 0.12, "optB88-vdW": 0.03, "RPBE": 0.06, "range": "0.09 eV, of values near zero (0.09 eV without RPBE)", "signs": "too near zero to tell"}, "in_rev-vdW-DF2": {"bonded": "no bond to the slab", "bonded_on_the_clean_face": "I to 1 Si", "bonds_to_the_slab_Å": "none, and the nearest contact is 2.89 Å", "own_bonds_Å": {"I1–Si2": 2.46, "Si2–H3": 1.49, "Si2–H4": 1.49, "Si2–I5": 2.46}, "bader_charge_e": 0.0, "bader_charges_e": {"I1": -0.5, "Si2": 2.25, "H3": -0.62, "H4": -0.63, "I5": -0.5}, "work_function_eV": {"the_layer_alone": 4.85, "with_it": 4.61}, "wavenumbers_cm-1": "12 15 21 29 31 68 80 305 366 466 631 739 866 2126 2184", "structure_Å": "I1 0.00 0.00 3.27; Si2 2.44 -0.19 3.57; H3 2.75 0.23 4.96; H4 3.08 0.67 2.54; I5 3.23 -2.49 3.24"}, "notes": ["SiH2I2* is bound differently on the clean face (I to 1 Si), so the two faces' values are of unlike states."], "doubts": ["Some of these results are doubtful; see the notes after them."], "notes_on_the_results": {"doubts": ["In rev-vdW-DF2 1 of 3 starts of SiH2I2* on the clean face didn't stay as they were. The lowest of those became SiH2I* + I*, 1.44 eV below the given state, which may be short-lived."]}, "run_times": ["a search for a fragment's layers with the learned potential PET-MAD (111 atoms): 1,681 s on 16 vCPUs (AMD EPYC).", "anneals by molecular dynamics, and relaxations with a learned potential, and not DFT (93 atoms): 109 s on one shared H100.", "relaxations with a learned potential, and not DFT, 2 runs (93 to 98 atoms): 1 to 19 s each on one shared H100.", "rev-vdW-DF2 relaxation of a slab in our DFT code, 7 runs (93 to 98 atoms): 56 to 672 s each on 16 vCPUs (AMD EPYC, Intel Xeon).", "rev-vdW-DF2 single point on a slab in our DFT code, with a search for lower electronic states, 4 runs (93 to 98 atoms): 30 to 694 s each on 16 vCPUs (AMD EPYC, Intel Xeon).", "a search for a fragment's poses with the learned potential PET-MAD (98 atoms): 536 s on 16 vCPUs (Intel Xeon).", "r²SCAN+rVV10 single point on a slab in our DFT code, with a search for lower electronic states, 2 runs (93 to 98 atoms): 137 to 434 s each on 16 vCPUs (AMD EPYC, Intel Xeon).", "optB88-vdW single point on a slab in our DFT code, with a search for lower electronic states, 2 runs (93 to 98 atoms): 59 to 79 s each on 16 vCPUs (AMD EPYC, Intel Xeon).", "RPBE single point on a slab in our DFT code, with a search for lower electronic states, 2 runs (93 to 98 atoms): 44 to 58 s each on 16 vCPUs (AMD EPYC).", "rev-vdW-DF2 force constants of an adsorbate by finite differences in our DFT code (98 atoms): 1,628 s on 16 vCPUs (Intel Xeon)."]}